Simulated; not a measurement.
{"formula": "Zn3Mn2Ta4O16", "space_group": "P1", "property": "orbital make-up of the electronic states", "method": {"name": "r²SCAN+U (U = 1.7 eV on Mn), with Löwdin's projections of the states", "program": "our DFT code", "known_error": "In our tests on eleven compounds of Cr to Ni, VASP's U, which acts on other orbitals than our DFT code's, gave the d states 1 to 9 points more of the valence edge, in one made the lowest empty state another band's, and moved the d states' centre up by up to 0.4 eV and the anion's p down by up to 0.6 in the five where those were compared, while another choice of orbitals often changes a share by 10 to 60% of itself."}, "notes": ["Our DFT code projects the states on free atoms' orbitals, made orthogonal by Löwdin's method, and our own script averages over energy, so counts and shares are approximate.", "A shell's centre is the mean energy of the middle 80% of its filled states, over all its element's atoms, and its marks are the means around their 10% and 90% points. Its count includes its share of the bonds, so a formally empty shell has one too.", "What a shell has below the lowest energy that is counted, as in the 2s bands of N, O and F, is left out, so its count can be short.", "In our tests against measurement (in arXiv:1505.05245 and arXiv:2007.11150), r²SCAN put the d states of Zn and Cd 1.6 to 3.2 eV too high.", "Energies are from the valence-band top, and states are counted down to −12 eV, or −17 for Zn 3d. A shell may have gaps between its marks, so its centre is a mean and needn't be a level. Weight in a distant band can pull a mark far out, and the centre too.", "The U lowers the filled states of the shell that it acts on and raises the empty ones, so these figures depend on its size.", "The shares of the highest filled and the lowest empty state are means over any states that are degenerate with them. Those within 0.3 eV can differ, since a flatter band nearby can outweigh that state.", "The rest of the states lies in shells that aren't named, such as most elements' outer s, or in no orbital, as between the atoms. Most metals' empty p shells aren't projected on, so their neighbours' counts and shares take in part of that weight.", "These states are calculated without spin–orbit coupling, which would split Ta 5d.", "The remaining notes are on the crystal's structure and ground state.", "In our tests on oxides, the gap in r²SCAN with a U missed measured ones by 0.5 eV on average, and was about as often too wide as too narrow.", "r²SCAN+U can choose the wrong magnetic order, or give one to a crystal that really has none."], "caution": "The crystal's structure or ground state is in some doubt; see the notes after the results.", "structure": {"cell": {"a": 5.135, "b": 5.849, "c": 9.934, "alpha": 75.11, "beta": 89.55, "gamma": 87.63}, "sites": [["Zn", "1a", 0, 0, 0], ["Zn", "1a", 0.0468, 0.4444, 0.1183], ["Zn", "1a", 0.533, 0.1056, 0.1268], ["Mn", "1a", 0.0166, 0.2136, 0.5681], ["Mn", "1a", 0.5069, 0.9152, 0.5715], ["Ta", "1a", 0.0221, 0.8408, 0.3387], ["Ta", "1a", 0.5081, 0.2884, 0.8047], ["Ta", "1a", 0.5277, 0.5176, 0.3281], ["Ta", "1a", 0.9879, 0.6087, 0.8028], ["O", "1a", 0.1046, 0.717, 0.9543], ["O", "1a", 0.184, 0.2836, 0.9191], ["O", "1a", 0.1846, 0.0058, 0.4604], ["O", "1a", 0.2023, 0.5327, 0.4342], ["O", "1a", 0.3193, 0.599, 0.7025], ["O", "1a", 0.3373, 0.8338, 0.2211], ["O", "1a", 0.339, 0.1221, 0.6753], ["O", "1a", 0.3972, 0.3601, 0.2027], ["O", "1a", 0.6274, 0.0283, 0.9502], ["O", "1a", 0.6835, 0.4853, 0.9075], ["O", "1a", 0.6868, 0.7713, 0.4363], ["O", "1a", 0.7097, 0.2631, 0.4541], ["O", "1a", 0.8182, 0.876, 0.6799], ["O", "1a", 0.8415, 0.3635, 0.6955], ["O", "1a", 0.8445, 0.6372, 0.2244], ["O", "1a", 0.9106, 0.1128, 0.1823]], "relaxed_in": "r²SCAN+U (U = 1.7 eV on Mn)", "starting_structure": "a calculated one from the Materials Project"}, "values": {"filled_shells": {"Zn 3d": {"electrons_per_atom": 9.9, "centre_eV": -4.68, "lower_mark_eV": -5.8, "upper_mark_eV": -2.4}, "Mn 3d": {"electrons_per_atom": 4.9, "centre_eV": -3.41, "lower_mark_eV": -5.5, "upper_mark_eV": -0.8}, "Ta 5d": {"electrons_per_atom": 2.3, "centre_eV": -4.18, "lower_mark_eV": -6.0, "upper_mark_eV": -1.8}, "O 2p": {"electrons_per_atom": 5.0, "centre_eV": -2.98, "lower_mark_eV": -5.6, "upper_mark_eV": -0.9}}, "shares_within_0.3_eV_of_the_valence_band_top_percent": {"O 2p": 58, "Mn 3d": 33, "Ta 5d": 3, "Zn 3d": 1, "the rest": 4}, "shares_within_0.3_eV_of_the_conduction_band_bottom_percent": {"Mn 3d": 51, "O 2p": 33, "Ta 5d": 10, "the rest": 7}, "shares_of_the_highest_filled_state_percent": {"O 2p": 57, "Mn 3d": 34, "Ta 5d": 2, "Zn 3d": 2, "the rest": 5}, "shares_of_the_lowest_empty_state_percent": {"Mn 3d": 50, "O 2p": 31, "Ta 5d": 13, "the rest": 6}}, "ground_state": {"method": "r²SCAN+U", "program": "our DFT code", "energy_above_hull_meV_per_atom": 53, "magnetic_order": "ferrimagnetic"}, "notes_on_the_results": {"notes": ["The remaining notes are on the crystal's structure and ground state.", "Its opposed Mn moments are equal, as in an antiferromagnet, and it counts as ferrimagnetic only because no symmetry relates their sites.", "The electrons with a U may settle in several states, and this is the lowest that a search found in this cell."]}, "run_times": {"this_property": ["Our DFT code, r²SCAN+U single point with density of states (25 atoms, 75 k-points, 660-point k-mesh for the density of states, spin-polarised): 11 min on 16 vCPUs (AMD EPYC)."]}}